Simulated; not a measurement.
{"formula": "FeCo2Ni", "space_group": "I-4m2", "property": "relaxed structure and formation energy", "method": {"name": "r²SCAN", "program": "dft", "known_error": "On magnetic metals in our tests, it missed measured formation enthalpies by 0.08 eV per atom and volumes by 2% on average. Its competing phases and elements may have used any of our builds. Put on one zero, their energies agreed within 0.13 meV per atom in nine of ten, but about one magnetic run in fifty ended in another state."}, "notes": ["A learned potential took the relaxation's first steps, and DFT finished it. No distortion of lower symmetry was looked for, except any that an order of spins or orbitals brings, so the crystal may be unstable against one.", "The hull is built from a list of measured and predicted phases of these elements, in the same method. Most of those were relaxed by a learned potential and then loosely by DFT, which in a few left the potential's cell as it was.", "In our tests the cohesive energies of 22 transition metals missed by 0.4 eV per atom on average, and a compound carries its elements' errors in proportion.", "The states at the Fermi level are averaged over about 0.1 eV.", "A label such as Co1 counts that element's sites, in the structure's order.", "The formation energy is relative to ferromagnetic bcc Fe, ferromagnetic fcc Co (lower in r²SCAN than its usual form) and ferromagnetic fcc Ni.", "r²SCAN puts the magnetic metals Cr, Fe and Co too low in energy beside many of their compounds, so one that has been made can seem unstable, most of all where that element is among its competing phases. In our tests, the formation energies of CoSb, Co₂P, Zr₂Co, HfCo₂, FeGe, FeSi and Cr₃Si lay about 0.1 to 0.2 eV per atom above measured ones, but those of Pt's alloys with Cr or Fe (CrPt₃, FePt, FePt₃ and Fe₃Pt) lay about as far below.", "r²SCAN can give a metal moments that are too large, or that the real one lacks, and can choose the wrong order."], "values": {"formation_energy_eV_per_atom": -0.042, "energy_above_hull_meV_per_atom": 80, "cohesive_energy_eV_per_atom": 4.74, "band_gap_eV": 0.0, "states_at_fermi_level_per_eV_per_atom": 0.67, "unenhanced_sommerfeld_coefficient_mJ_per_K2_per_mol_of_atoms": 1.59, "density_g_per_cm3": 8.83, "volume_Å3_per_atom": 10.93, "magnetic_order": "ferromagnetic", "kind_of_order_is_decided_in_this_method": true, "net_moment_μB_per_formula_unit": 7.0, "dimensions_of_bonding": 3, "is_polar": false, "nearest_neighbours_Å": {"Co–Co": 2.48, "Fe–Co": 2.48, "Fe–Ni": 2.48}, "neighbours": {"Fe": "8 Co (4 at 2.48 and 4 at 2.52 Å) and 4 Ni at 2.48 Å [cuboctahedron]", "Co1": "4 Co at 2.48 Å, 4 Ni at 2.48 Å and 4 Fe at 2.52 Å [cuboctahedron]", "Co2": "4 Fe at 2.48 Å, 4 Co at 2.48 Å and 4 Ni at 2.52 Å [cuboctahedron]", "Ni": "4 Fe at 2.48 Å and 8 Co (4 at 2.48 and 4 at 2.52 Å) [cuboctahedron]"}, "shortest_distances_of_other_pairs_Å": {"Fe–Fe": 3.56, "Ni–Ni": 3.56}, "lowest_mixture_of_other_formulas": [{"formula": "FeCo", "space_group": "Pm-3m", "share_of_atoms": 0.4, "formation_energy_eV_per_atom": -0.219, "structure_is_from": "the Materials Project"}, {"formula": "Co3Ni", "space_group": "P6_3/mmc", "share_of_atoms": 0.4, "formation_energy_eV_per_atom": -0.021, "structure_is_from": "the Materials Project"}, {"formula": "FeNi3", "space_group": "Pm-3m", "share_of_atoms": 0.2, "formation_energy_eV_per_atom": -0.13, "structure_is_from": "the Materials Project"}], "energy_above_that_mixture_meV_per_atom": 80}, "structure": {"cell": {"a": 3.557, "c": 6.912}, "sites": [["Fe", "2a", 0, 0, 0], ["Co", "2b", 0, 0, 0.5], ["Co", "2c", 0, 0.5, 0.25], ["Ni", "2d", 0, 0.5, 0.75]], "relaxed_in": "r²SCAN", "before_relaxation": {"source": "a calculated one from the Alexandria database", "space_group": "I-4m2", "cell": {"a": 3.55, "c": 7.051}, "sites": [["Fe", "2a", 0, 0, 0], ["Co", "2b", 0, 0, 0.5], ["Co", "2c", 0, 0.5, 0.25], ["Ni", "2d", 0, 0.5, 0.75]]}}, "notes_on_the_results": {"notes": ["Another structure of this formula, one from Alexandria in space group P4/mmm, lies 14 meV per atom below the crystal. That structure has a formation energy of −0.056 eV per atom and 11.0 Å³ per atom, and is listed with 4 atoms in its primitive cell. On its own mesh of k-points, that structure's gap is zero in r²SCAN."]}, "run_times": {"relaxation_and_ground_state": ["The learned potential PET-OMat, first guess at the structure, which DFT may not use (4 atoms): 9 s on 4 vCPUs (AMD EPYC).", "r²SCAN single point, 10 runs: from 7 s (4 atoms, 972 k-points, light settings) to 37 s (8 atoms, 486 k-points, spin-polarised, light settings) on 4 vCPUs (Intel Xeon), summing to 3.0 min.", "r²SCAN single point, 8 runs (spin-polarised): from 10 s (8 atoms, 512 k-points, light settings) to 35 s (8 atoms, 990 k-points) on 16 vCPUs, summing to 2.4 min.", "r²SCAN relaxation (4 atoms, 864 k-points, spin-polarised, 7 steps): 29 s on 4 vCPUs (Intel Xeon).", "r²SCAN relaxation, 6 runs (spin-polarised): from 18 s (8 atoms, 432 k-points, 3 steps) to 33 s (8 atoms, 480 k-points, 9 steps) on 16 vCPUs, summing to 2.4 min.", "r²SCAN single point with band energies (4 atoms, 4,800 k-points, bands at 399 k-points, spin-polarised): 16 s on 16 vCPUs (AMD EPYC).", "Together these used 96 vCPU-minutes."]}}